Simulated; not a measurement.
{"material": "amorphous Sn₅₈Zn₄₂ oxide", "nominal_atomic_percent": {"O": 61.24, "Sn": 22.48, "Zn": 16.28}, "how_its_cells_were_made": "The learned potential PET-MAD-S 1.6 cooled 6 melts of about 98 atoms (starting temperature 3200 to 3500 K) at 70 to 220 K/ps, with its pressure corrected to DFT's, to 45% of their starting temperature, and then to 300 K in a few ps. VASP, in r²SCAN+rVV10 without spin, then relaxed each glass's atoms and volume at 0 K. Springs kept the hot anions from pairing. So fast a quench leaves more disorder than a real glass has, and the composition may really crystallise or unmix.", "cell": "Number 4 of 6. One cell's values scatter about the glass's.", "atoms_in_the_cell": {"O": 60, "Sn": 22, "Zn": 16}, "structure": {"method": "A learned potential's quench, last relaxed in r²SCAN+rVV10 by our DFT code.", "cubic_cell_side_angstrom": 10.578, "positions_angstrom": {"O": [[0.08, 1.42, 7.63], [8.98, 7.66, 7.18], [3.14, 10.31, 2.12], [5.39, 1.9, 1.0], [6.82, 8.02, 9.27], [4.73, 8.99, 4.37], [5.76, 3.87, 8.94], [9.46, 4.24, 10.33], [2.5, 8.4, 5.79], [9.65, 7.08, 9.99], [2.65, 0.29, 7.45], [5.28, 0.86, 5.9], [3.96, 6.04, 8.85], [3.39, 5.83, 6.18], [3.78, 2.42, 3.6], [7.73, 2.21, 10.47], [2.21, 3.11, 6.11], [0.05, 9.21, 8.79], [7.06, 5.15, 0.4], [6.0, 6.27, 6.63], [8.26, 7.43, 1.79], [5.99, 9.56, 2.17], [10.55, 2.24, 4.7], [5.39, 6.01, 3.75], [1.46, 3.53, 10.07], [2.35, 0.24, 4.69], [4.79, 6.93, 1.17], [8.13, 10.43, 8.39], [2.68, 8.47, 9.04], [7.88, 2.47, 7.75], [0.23, 6.01, 5.58], [8.25, 1.16, 5.58], [8.57, 9.73, 0.34], [6.4, 1.28, 3.39], [5.67, 3.83, 5.89], [1.12, 6.39, 8.31], [8.54, 4.2, 5.24], [1.55, 2.28, 2.15], [3.43, 3.34, 8.38], [1.69, 6.36, 0.59], [2.74, 7.72, 3.15], [10.53, 3.92, 7.45], [0.35, 10.41, 2.84], [4.7, 9.19, 10.55], [5.37, 0.94, 8.73], [8.51, 9.64, 3.61], [2.0, 4.69, 3.51], [6.71, 3.98, 2.86], [10.53, 9.49, 5.58], [8.18, 6.73, 4.55], [7.13, 9.32, 6.01], [9.14, 2.18, 2.28], [8.21, 5.35, 8.11], [0.07, 1.31, 0.1], [0.8, 9.06, 0.83], [4.73, 9.08, 7.46], [4.12, 4.22, 0.78], [0.07, 7.71, 3.31], [10.11, 4.95, 2.2], [2.96, 1.04, 10.19]], "Sn": [[9.58, 8.94, 1.98], [8.9, 5.87, 0.83], [1.52, 2.73, 8.1], [8.84, 8.46, 5.31], [6.83, 5.29, 5.06], [8.72, 8.61, 9.0], [4.71, 4.81, 7.4], [4.58, 2.48, 9.86], [1.91, 2.19, 4.36], [3.83, 10.14, 9.0], [3.81, 10.02, 5.91], [10.57, 3.13, 1.03], [1.54, 0.39, 1.11], [6.9, 0.71, 7.1], [5.6, 5.28, 1.83], [9.37, 2.63, 6.34], [7.21, 2.31, 1.85], [7.73, 3.84, 9.25], [9.99, 5.86, 7.42], [4.25, 8.62, 2.13], [1.04, 7.76, 9.87], [1.37, 9.04, 4.17]], "Zn": [[4.01, 7.07, 4.75], [1.41, 6.29, 2.49], [1.84, 4.96, 5.45], [9.7, 5.39, 4.1], [3.05, 3.71, 2.26], [5.43, 2.4, 4.69], [4.97, 7.34, 9.8], [6.65, 9.33, 0.39], [9.02, 0.86, 9.78], [4.6, 0.94, 2.46], [6.52, 9.91, 4.05], [6.34, 8.0, 7.28], [2.65, 5.11, 10.05], [2.71, 7.25, 7.44], [9.37, 0.9, 3.85], [0.75, 10.19, 7.28]]}}, "density": {"method": "The volume that VASP's r²SCAN+rVV10 gave after the learned potential's quench.", "known_error": "It was 4% from the measured density (root mean square) in 45 oxide glasses and dense films.", "g_per_cm3": 6.48}, "thermal_conductivity": {"method": "Calculated by the harmonic theory of Allen and Feldman, in r²SCAN+rVV10 without spin, by our plane-wave PAW DFT code. That relaxed the cell's atoms again at its volume, to 0.003 eV/Å, and found its force constants by perturbation theory, at 500 eV and Γ. They were interpolated to 4×4×4 wavevectors, with the long-ranged forces of the Born charges. A mode's diffusivity sums its couplings to the others by the heat flux, and we gave that sum's delta function a Gaussian's standard deviation of 1 meV, which is four spacings of the lower half of the modes. The modes have Bose–Einstein statistics, and the structure is frozen at every temperature. Anharmonicity, the long free paths of sound waves, any electrons' heat and a film's interfaces are left out.", "known_error": "It usually reads low, and it failed its check on films. For about 55 bulk oxide glasses at room temperature, it gave a median 0.8 of the measured value, and 0.65 to 1.1 for eight in ten. About a quarter of those were measured as diffusivities, which we multiplied by our own heat capacities. For 19 oxide and nitride films the median was 0.8 too, but that range was 0.5 to 1.6, and it predicted the changes between one laboratory's films no better than assuming none. In–Zn and In–Ga–Zn oxides read 0.45 to 0.75, and no oxide of Hf or Zr could be checked. Other temperatures are nearly unchecked, and the cold values can be much lower still, as Si₃N₄'s was at 100 K.", "at_300_k_w_per_m_k": 0.9, "along_x_y_and_z_at_300_k_w_per_m_k": [0.944, 0.867, 0.89], "by_temperature_w_per_m_k": {"100 K": 0.503, "150 K": 0.664, "200 K": 0.773, "250 K": 0.848, "300 K": 0.9, "400 K": 0.964, "500 K": 0.998, "600 K": 1.02}}, "dielectric_response": {"method": "Perturbation theory in r²SCAN+rVV10 by our DFT code, on a shifted 2×2×2 mesh, with the ions' part from the harmonic modes at Γ. One soft mode can dominate that part in a cell.", "known_error": "These weren't themselves checked against measurements. In 356 oxide cells both constants were a median 2% above those of a method in VASP, whose static constant erred by about 25% against measured oxides. That one was 1.6 to 1.8 times too high for five of nine films with much La or Zr, and only 0.4 to 0.6 of the four highest measured constants, those of Nb₂O₅, SrTa₂O₆, LaLuO₃ and a bismuth borate.", "electronic_dielectric_constant": 4.4, "static_dielectric_constant": 17.3, "mean_born_charges_e": {"O": -2.09, "Sn": 4.08, "Zn": 2.23}}, "notes_on_the_results": {"remarks": ["1 of the 6 melts showed Bragg peaks at first, and ended amorphous only when cooled again, faster."]}, "run_times": ["r²SCAN+rVV10 relaxation, perturbation theory with a field and Allen–Feldman sums in our DFT code (98 atoms): 809 s on 16 vCPUs (AMD EPYC)."]}